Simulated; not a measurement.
{"formula": "Sc2AuZn3", "space_group": "Pmm2", "property": "optical response and colour of a metal", "method": {"name": "r²SCAN", "program": "dft", "known_error": "In our tests on 21 metals, its reflectance near 633 nm missed the measured one by 4 percentage points in the median, but by 19 to 28 in copper, TiN and AuAl₂, and in an earlier test by 38 in VN."}, "notes": ["The spectrum is that of independent particles, without local fields or spin–orbit coupling. The free electrons' damping isn't calculated, but taken as 0.1 eV. The transitions between bands are smeared by 0.1 eV, and their lifetimes, which would smooth peaks and dips, are left out.", "A reflectance is a flat surface's at normal incidence, and the colour is that of its mirror reflection in daylight. They and ε are means over polarisations. The film is free-standing and has that mean ε, and the sunlight is AM1.5G. The sphere is far smaller than the wavelength, and a value for a range is a mean over photon energy.", "The lowest plasmon is taken as the first energy at which ε₁ rises through zero with an ε₂ under 2, or under 5 if that zero is sharp. The strongest peak of energy loss can lie far higher. Over 8 eV ε₁ often grazes zero, so the plasmon can be many eV wide, and another zero could have counted. Its energy hasn't been tested against measurement."], "values": {"unscreened_plasma_energy_of_free_electrons_eV": 4.41, "least_unscreened_plasma_energy_over_polarisations_eV": 3.33, "polarisation_of_plasmon_and_onset": "along a", "lowest_plasmon_eV": 12.47, "interband_onset_eV": null, "reflectance_percent": {"450 nm": 45, "550 nm": 50, "633 nm": 58, "650 nm": 59}, "permittivity_at_633_nm": {"ε1": -6.2, "ε2": 14}, "interband_ε2": {"0.5 eV": 66, "0.75 eV": 57, "1 eV": 32, "1.25 eV": 21, "1.5 eV": 16, "2 eV": 13, "3 eV": 8.0, "5 eV": 9.8}, "plasmonic_quality_−ε1/ε2_at_633_nm": 0.43, "colour_CIELAB": {"L*": 77, "a*": 4, "b*": 7, "C*": 8}, "sunlight_absorbed_by_an_opaque_piece_percent": 38, "daylight_through_a_10_nm_film_percent": 37, "width_of_hyperbolic_range_eV": 0.0, "absorption_of_a_small_sphere_in_water_um2_per_um3": {"400 to 700 nm": 24, "700 to 1350 nm": 6.0}, "mean_interband_ε2_from_800_to_2500_nm": 36}, "structure": {"cell": {"a": 3.187, "b": 4.36, "c": 7.587}, "sites": [["Sc", "1a", 0, 0, 0], ["Sc", "1b", 0, 0.5, 0.4867], ["Au", "1c", 0.5, 0, 0.3293], ["Zn", "1c", 0.5, 0, 0.6694], ["Zn", "1d", 0.5, 0.5, 0.1492], ["Zn", "1d", 0.5, 0.5, 0.8244]], "relaxed_in": "r²SCAN", "starting_structure": "a guess, made by putting other elements into a known structure and scaling its cell"}, "ground_state": {"method": "r²SCAN", "program": "dft", "energy_above_hull_meV_per_atom": 13, "magnetic_order": "none"}, "notes_on_the_results": {"notes": ["The free electrons' plasma energy is 4.41 eV (5.8 along a, 3.6 along b and 3.3 along c). The plasmon is given for light polarised along a, where the crystal conducts best. That polarisation's ε₁ first rises through zero at 3.31 eV, but with an ε₂ of 7.2 that is too damped to count as a plasmon. The lowest zero that is sharp, or has little loss, is the plasmon at 12.47 eV.", "Up to 8 eV, the mean ε₂ of the transitions between bands has a local peak of 11 at 4.7 eV. For light polarised along a, the ε₂ of the transitions between bands is already over 1 at 0.3 eV, the lowest energy that is looked at, so no onset is given. A clear window, in which it stays under 1 just above the plasmon, is looked for only where the plasmon lies under 5 eV.", "At 633 nm, depending on the polarisation, it reflects 63% along a, 56% along b and 55% along c, a contrast of 8 points.", "Between 0.5 and 5 eV, a small sphere of it in water absorbs with its most prominent peak at 3.04 eV, where its cross-section for each volume is 35 μm² per μm³ and ε is −2.2 + 6.9i for the polarisation that absorbs most. By 5 eV that cross-section has risen further, to 54. The sphere's plasmon needs ε₁ near −3.5 and a small ε₂.", "From 2.37 eV to 3.31 eV, ε₁ is negative for one polarisation and positive for another, and that is the widest of several such stretches. But to count as hyperbolic it has to be larger in size than ε₂ in both, and no such range is 0.05 eV wide. Within that stretch it comes nearest at 3.15 eV, where ε is −1.4 + 6.9i along a, 1.5 + 8.1i along b and 1.6 + 8.2i along c."]}, "run_times": {"this_property": ["r²SCAN single point with independent-particle optics (6 atoms, 560 k-points, 280-point k-mesh for the optics, 84 bands, k·p interpolation between the k-points): 82 s on 4 vCPUs (Intel Xeon)."]}}